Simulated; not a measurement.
{"material": "amorphous Si₈₁N₁₉ at 2.563 g/cm³", "family": "covalent amorphous films", "design": {"base": "Si", "second": "N", "second_percent": 19, "third": null, "third_percent": 0, "fourth": null, "fourth_percent": 0, "packing": 103}, "nominal_atomic_percent": {"N": 19.0, "Si": 81.0}, "method": "One cell of this glass, which learned potentials quenched from the melt and DFT then relaxed. One cell's values scatter about the glass's. Springs hindered gas molecules from forming while it was hot, and where there is Si they also hinder any O from bonding to C or H. The density is an input. So fast a quench leaves far more dangling bonds than a real film has, and the composition may really crystallise or unmix. VASP then calculated the cells in r²SCAN+rVV10 at one k-point, without spin. A cell counts as relaxed if no force is over 0.15 eV/Å. A learned potential proposes how the ions follow a strain or a field, and directions in which it slides are pinned. That can leave one cell's modulus a fifth too high. The moduli are Voigt's averages, an upper bound. Neighbours are counted within 0.4 Å of the sum of their covalent radii but not across four-membered rings, and their means are over the atoms other than hydrogen. The mean bond length averages each kind of bond's median, and leaves out bonds to hydrogen. The formation energy is from the elements' crystals and molecules, whose runs had their own cutoff and k-meshes, with no correction. The electrons' responses are plain r²SCAN's. The spectrum is of independent electrons on a finer mesh, with the empty bands raised by HSE06's shift. The index is at 633 nm, from ε∞ in a finite field, with that spectrum's dispersion. A defect's absorption can pull a cell's index below √ε∞.", "check_against_measurements": {"summary": "Against measurements on deposited films, at their measured densities, this method's mean error, and its root-mean-square error in a change, were: Young's modulus 15% high and 31% (9 cases, and 4 with no value); index 31% high and 76% (10 cases, and 7 with no value); dielectric constant κ 4% low and 23% (13 cases, and 1 with no value). Over amorphous materials of all sorts, they were 1% high and 2% for 50 bond lengths, and 1% high and 13% for 53 coordination numbers. The index did no better than predicting no change. No formation energy or thermal conductivity was compared.", "properties": {"Young's modulus": {"bar": "missed, with an error in a change of 31%, against a bar of 22% and 143% for predicting no change", "least_change_taken_as_resolved": "37%"}, "dielectric constant κ": {"bar": "missed, with an error in a change of 23%, against a bar of 15% and 40% for predicting no change", "least_change_taken_as_resolved": "27%"}, "mean bond length": {"bar": "missed, with an error in a change of 2.7% among films, against a bar of 2% and 22% for predicting no change", "least_change_taken_as_resolved": "4%"}, "mean coordination number": {"bar": "missed, with an error in a change of 13% (15% among films), against a bar of 10% and 69% for predicting no change", "least_change_taken_as_resolved": "17%"}}, "failed": {"refractive index": "an error in a change of 76%, against a bar of 3.5% and 18% for predicting no change"}}, "atoms_in_the_cell": {"N": 20, "Si": 83}, "density_g_per_cm3": 2.563, "youngs_modulus_gpa": 141.176, "mean_coordination": 3.825, "mean_bond_length_angstrom": 2.17, "formation_energy_ev_per_atom": -0.119, "pressure_gpa": 1.835, "bulk_modulus_gpa": 98.807, "shear_modulus_gpa": 55.94, "failures": [], "structure_from_the_learned_potential": {"cubic_cell_side_angstrom": 11.916, "positions_angstrom": {"N": [[8.941, 9.856, 1.32], [8.478, 7.376, 8.32], [3.927, 9.134, 5.854], [7.425, 1.785, 10.738], [10.926, 11.018, 9.022], [6.398, 2.735, 1.252], [8.731, 11.055, 10.68], [8.347, 10.308, 7.965], [8.892, 1.069, 8.497], [4.599, 11.255, 4.273], [6.542, 0.991, 3.389], [7.274, 11.374, 5.556], [6.012, 11.304, 10.243], [11.147, 1.889, 6.908], [8.831, 2.047, 2.449], [7.211, 0.072, 0.908], [6.343, 9.403, 0.411], [8.718, 8.015, 11.161], [6.219, 8.317, 9.797], [6.796, 10.135, 3.057]], "Si": [[8.982, 11.76, 5.336], [3.284, 9.581, 10.91], [9.005, 3.465, 3.487], [10.643, 4.893, 8.813], [0.369, 0.891, 5.989], [11.684, 9.445, 11.716], [4.052, 5.269, 10.116], [7.622, 5.192, 11.032], [9.168, 8.815, 7.548], [4.687, 5.136, 5.697], [5.173, 7.741, 8.513], [1.398, 7.015, 4.218], [7.297, 10.371, 1.466], [0.696, 6.638, 6.439], [3.947, 0.917, 4.603], [11.06, 2.779, 11.689], [11.136, 0.543, 0.359], [5.563, 0.032, 8.634], [2.62, 1.341, 6.456], [4.519, 3.029, 10.359], [6.256, 7.761, 1.097], [5.263, 5.49, 8.049], [0.075, 11.295, 10.401], [5.951, 3.864, 2.525], [10.729, 6.257, 1.385], [2.376, 11.656, 10.302], [8.415, 6.773, 0.643], [0.473, 10.418, 6.038], [0.001, 3.093, 7.927], [7.272, 1.445, 1.932], [6.938, 5.392, 5.036], [11.259, 6.038, 3.638], [9.228, 11.354, 9.046], [9.341, 9.586, 11.564], [6.851, 10.722, 7.114], [0.073, 4.118, 1.371], [4.007, 9.609, 4.176], [0.435, 7.284, 0.077], [3.755, 3.334, 6.843], [5.539, 8.853, 6.574], [9.446, 1.502, 6.872], [3.284, 11.76, 8.129], [0.88, 2.826, 10.091], [2.391, 3.317, 1.216], [11.801, 1.318, 3.755], [5.964, 8.579, 3.284], [5.393, 2.401, 8.314], [7.848, 3.085, 5.701], [9.222, 8.368, 5.305], [5.633, 9.665, 10.779], [10.333, 6.408, 5.748], [3.025, 5.396, 4.039], [6.32, 11.392, 4.092], [6.983, 7.696, 5.154], [9.515, 3.966, 10.517], [5.919, 2.309, 4.38], [11.32, 9.664, 7.973], [7.227, 4.047, 7.821], [11.42, 3.662, 3.583], [7.718, 7.395, 9.905], [4.378, 6.508, 0.3], [8.289, 2.422, 9.386], [8.919, 5.821, 7.584], [7.741, 5.321, 2.828], [2.626, 8.016, 0.687], [10.516, 10.112, 4.532], [0.169, 6.341, 9.899], [9.608, 0.753, 3.324], [1.67, 4.496, 7.117], [0.821, 7.887, 8.398], [1.695, 3.535, 4.687], [1.053, 0.477, 1.874], [6.479, 3.074, 11.502], [2.712, 9.813, 6.911], [3.955, 4.906, 1.938], [2.966, 8.486, 8.865], [1.859, 4.896, 9.514], [0.512, 10.168, 1.934], [2.694, 1.902, 11.189], [2.49, 1.898, 3.052], [2.126, 8.83, 2.927], [7.339, 0.118, 11.116], [10.167, 10.814, 2.1]]}}, "structure_relaxed_by_dft": {"cubic_cell_side_angstrom": 11.916, "positions_angstrom": {"N": [[8.869, 9.903, 1.252], [8.442, 7.372, 8.199], [3.941, 9.134, 5.846], [7.421, 1.799, 10.732], [10.918, 10.895, 9.095], [6.518, 2.829, 1.297], [8.682, 11.022, 10.646], [8.381, 10.278, 7.906], [8.939, 1.022, 8.504], [4.617, 11.272, 4.321], [6.525, 0.996, 3.374], [7.348, 11.293, 5.506], [5.996, 11.319, 10.224], [11.155, 1.838, 6.903], [8.853, 2.048, 2.548], [7.205, 0.121, 0.891], [6.316, 9.414, 0.372], [8.716, 7.976, 11.101], [6.229, 8.337, 9.755], [6.717, 10.163, 2.99]], "Si": [[9.06, 11.65, 5.276], [3.286, 9.59, 10.895], [8.997, 3.429, 3.668], [10.507, 4.923, 8.626], [0.429, 0.901, 5.98], [11.596, 9.538, 0.006], [3.989, 5.247, 10.162], [7.593, 5.208, 11.0], [9.193, 8.792, 7.454], [4.826, 5.085, 5.799], [5.202, 7.744, 8.465], [1.54, 7.014, 4.221], [7.233, 10.407, 1.424], [0.775, 6.66, 6.432], [3.947, 0.939, 4.608], [11.016, 2.877, 11.637], [11.207, 0.663, 0.272], [5.571, 0.046, 8.616], [2.645, 1.344, 6.497], [4.478, 3.008, 10.459], [6.255, 7.767, 1.057], [5.296, 5.483, 8.148], [0.078, 11.267, 10.443], [6.004, 3.905, 2.602], [10.732, 6.284, 1.398], [2.363, 11.651, 10.288], [8.407, 6.756, 0.655], [0.567, 10.458, 6.141], [11.873, 3.097, 7.9], [7.31, 1.475, 1.952], [7.137, 5.585, 5.336], [11.379, 6.071, 3.61], [9.229, 11.303, 9.04], [9.277, 9.56, 11.513], [6.875, 10.726, 7.093], [11.891, 4.119, 1.418], [3.985, 9.649, 4.184], [0.371, 7.365, 0.07], [3.704, 3.348, 6.879], [5.565, 8.877, 6.544], [9.47, 1.376, 6.85], [3.296, 11.744, 8.121], [0.837, 2.869, 10.059], [2.318, 3.333, 1.233], [11.842, 1.317, 3.745], [5.886, 8.615, 3.209], [5.318, 2.386, 8.385], [7.871, 2.831, 5.81], [9.302, 8.338, 5.161], [5.624, 9.672, 10.737], [10.449, 6.392, 5.695], [3.149, 5.368, 4.078], [6.338, 11.395, 4.082], [6.99, 7.831, 5.03], [9.479, 4.011, 10.406], [5.931, 2.297, 4.409], [11.34, 9.609, 7.98], [7.122, 3.868, 7.827], [11.396, 3.634, 3.654], [7.716, 7.381, 9.819], [4.364, 6.502, 0.316], [8.295, 2.383, 9.365], [8.731, 5.847, 7.286], [7.82, 5.351, 3.05], [2.595, 8.027, 0.644], [10.763, 10.035, 4.545], [0.011, 6.367, 9.879], [9.639, 0.705, 3.328], [1.642, 4.503, 7.146], [0.844, 7.863, 8.428], [1.71, 3.537, 4.709], [1.063, 0.332, 1.869], [6.487, 3.089, 11.525], [2.758, 9.794, 6.958], [3.991, 4.873, 1.949], [2.994, 8.436, 8.887], [1.768, 4.954, 9.546], [0.239, 10.13, 2.45], [2.615, 1.902, 11.191], [2.441, 1.876, 3.06], [2.153, 8.84, 2.887], [7.321, 0.13, 11.093], [10.052, 11.076, 1.698]]}}, "run_times": ["melt and quenches on learned NEPs in LAMMPS, and an anneal on PET-MAD-S 1.6, 6 runs (97 to 104 atoms): 3,603 to 4,272 s each on 4 vCPUs (AMD EPYC, Intel Xeon).", "r²SCAN+rVV10 relaxation in VASP, 6 runs (97 to 104 atoms): 481 to 1,480 s each on 16 vCPUs (AMD EPYC).", "r²SCAN response to a field in VASP, with no result, 2 runs: 84 to 4,880 s each on 16 vCPUs (AMD EPYC, Intel Xeon).", "r²SCAN+rVV10 elastic constants in VASP, 6 runs (97 to 104 atoms): 969 to 1,223 s each on 16 vCPUs (AMD EPYC).", "HSE06 levels in VASP, 4 runs (97 to 104 atoms): 96 to 192 s each on 16 vCPUs (AMD EPYC, Intel Xeon).", "r²SCAN optical spectrum in VASP, 4 runs (97 to 104 atoms): 686 to 1,276 s each on 16 vCPUs (AMD EPYC).", "r²SCAN response to a field in VASP, 2 runs (97 atoms): 1,144 to 1,988 s each on 16 vCPUs (AMD EPYC, Intel Xeon).", "r²SCAN+rVV10 force constants in VASP, 2 runs (97 atoms): 832 to 1,114 s each on 16 vCPUs (AMD EPYC)."]}